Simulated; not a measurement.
{"film": "amorphous In₂O₃", "guest": "Ru", "method": "Plane-wave PAW DFT in our DFT code, at Γ, in fixed periodic cells with one added atom of the guest. Many starts were proposed by a learned potential, and r²SCAN found every structure here, with a cutoff of 330 eV, coarse grids and a held total spin. Energies are single points at those structures, with a free spin and the program's search for lower electronic states, in r²SCAN, r²SCAN+rVV10 and PBEsol at 570 eV, and in HSE06 and DD-PBE0 at 510 eV. (The cutoffs are smooth, and the program's warnings quote their upper ends, 10% higher.) Another method may prefer another site, spin or path than r²SCAN's. DD-PBE0 is PBE0 with 1/ε∞ of exact exchange, here 0.23. A full shell with a wide gap was tested for a magnetic state only in r²SCAN. There is no spin–orbit coupling, and no thermal or zero-point term. A cell's highest filled and lowest empty Kohn–Sham levels are given where they lie at the guest, shifted for its images, which can put them outside the gap.", "cells": "The film is modelled by 6 periodic cells, with no surface, which were chosen from 8 for a low energy and a wide gap. First the learned potential PET-MAD-S 1.6 quenched them from the melt at a median rate of about 60 K/ps, with springs to keep hot anions from pairing. r²SCAN, in an earlier build of our DFT code, then aged each by keeping whichever of over 100 local disturbances lowered it, and r²SCAN+rVV10 relaxed it to zero stress. This record uses 2 of them.", "check_against_measurements": "We found no measured energy of solution or charge level to check these against. Ten ions' bonds in silica, two silicate glasses and As₂Se₃ were a mean of 3.7% from those in X-ray absorption, and mostly too long, which missed our mark of 3%. The measured ions have compensating charges nearby, which these lack, and six are in a glass of another composition.", "known_errors": "Cells scatter by a median 0.14 eV, and in 10 trials another seed's first search moved the stablest energy by a mean of 0.15 eV (each about 6% of a typical one), and at worst by 0.65 eV. In cells four times as large, 9 energies at charge +1 moved by a mean of 0.02 eV (about 1%), 16 at +2 by 0.10 eV (2%), and 10 at higher charges by 0.25 eV (5%), and at worst by 0.53 eV. About a tenth of charged sites have a potential that is centred away from the guest, and can be further off. VASP's r²SCAN, at the same structures, differed from 21 energies of solution by a mean of 0.04 eV (1.5%). A search twice as hard found a site over 0.1 eV lower for 16 of 81 charges, and ended that much higher for 3. Real films have rarer and deeper sites, and other defects, than a few small cells do, and their density may differ.", "film_alone": {"atoms_in_a_cell": {"In": 42, "O": 63}, "density_g_per_cm3": 7.13, "r²SCAN_permittivity_at_Γ_as_a_median_of_three_cells": {"static": 15.25, "optical": 4.4}, "gap_at_Γ_eV": {"r²SCAN": 1.14, "r²SCAN+rVV10": 1.1, "PBEsol": 0.56, "HSE06": 2.1, "DD-PBE0": 2.64}}, "definitions": "An energy of solution is that of moving one atom from its own crystal (hcp Ru, relaxed in each semilocal method on a dense mesh), or from the vacuum, to the lowest site found in a cell. Any electrons go to or from the middle of that method's gap. A real contact sets another Fermi level, and each eV higher adds the charge × 1 eV, so a negative energy needn't mean that the metal dissolves. A charge is the whole cell's, and needn't be the guest's oxidation state. Its images are corrected by Kumagai and Oba's scheme. Charges from −1 to +4 were tried. A learned potential relaxed over 100 starts in a cell, in its voids and its bonds, and at each charge r²SCAN relaxed the lowest few and some others. The guest replaces no atom, so a slow reaction with the film could end lower. A charge has values only if r²SCAN leaves no loose electron, hole or spin in the film in at least half of the cells, though the film's own bonds may take up or give a pair of electrons. A level under 0 or over the gap lies in a band. Two of the film's atoms count as bonded up to 0.33 Å over their covalent radii's sum, unless both are Si, Ge, B or P and they share two or more N, O or C neighbours. A bond is listed as broken or made only if their distance also changes by over 0.5 Å, and a metal's contacts with metals, Si or Ge aren't listed.", "stablest_charge_at_mid-gap": {"r²SCAN": "+4", "r²SCAN+rVV10": "+4", "PBEsol": "+4", "HSE06": "+4", "DD-PBE0": "+4"}, "its_mean_energy_of_solution_eV": {"from_its_crystal": {"r²SCAN": -2.14, "r²SCAN+rVV10": -2.32, "PBEsol": -2.24}, "from_the_free_atom": {"r²SCAN": -8.41, "r²SCAN+rVV10": -8.99, "PBEsol": -10.01, "HSE06": -8.66, "DD-PBE0": -8.72}}, "references'_moments_μB": {"the_free_atom": 4.0}, "methods_agree_on": {"the_sign_from_its_crystal": true, "the_sign_from_the_free_atom": true}, "by_charge": {"+4": {"mean_from_its_crystal_eV": {"r²SCAN": -2.14, "r²SCAN+rVV10": -2.32, "PBEsol": -2.24}, "mean_from_the_free_atom_eV": {"r²SCAN": -8.41, "r²SCAN+rVV10": -8.99, "PBEsol": -10.01, "HSE06": -8.66, "DD-PBE0": -8.72}, "r²SCAN_lowest_sites": {"cell 1": {"from_its_crystal_eV": -0.87, "charge_correction_in_that_eV": 1.37, "film's_bonds_changed": {"broken": {"In–O": 4}, "made": {"In–O": 2}}, "neighbours_Å": "O 1.91, O 1.95, O 1.99, O 2.08, O 2.08, O 2.11", "guest's_Bader_charge_e": 1.75, "cell's_moment_μB": 2.0, "guest's_Hirshfeld_moment_μB": 1.39, "highest_filled_level": {"over_the_film's_valence_edge_eV": -0.06, "share_on_the_guest": 0.63}, "atoms_within_3.6_Å_of_the_guest_xyz": "O 1.41 0.33 -1.25; O -1.33 -0.37 1.38; O 1.10 -1.57 0.53; O 1.04 1.04 1.47; O -1.28 -0.94 -1.35; O -1.27 1.56 -0.65; In -0.48 0.57 -2.61; In 0.92 -0.85 2.48; In -0.28 2.79 0.76; In -3.01 0.05 -0.29; In 3.04 -1.14 -0.49; O 1.55 3.15 -0.19; In 0.44 -3.51 -0.31"}, "cell 2": {"from_its_crystal_eV": -3.41, "charge_correction_in_that_eV": 1.04, "film's_bonds_changed": {"broken": {"In–O": 42}, "made": {"In–O": 48}}, "neighbours_Å": "O 1.86, O 1.93, O 2.01, O 2.05, O 2.10, O 2.14", "guest's_Bader_charge_e": 1.84, "cell's_moment_μB": 2.0, "guest's_Hirshfeld_moment_μB": 1.41, "highest_filled_level": {"over_the_film's_valence_edge_eV": 0.04, "share_on_the_guest": 0.62}, "atoms_within_3.6_Å_of_the_guest_xyz": "O 1.82 -0.05 0.40; O -1.82 0.03 -0.62; O -0.50 1.24 1.50; O 0.58 1.44 -1.35; O 0.13 -1.21 -1.72; O -0.51 -1.27 1.64; In -2.61 1.23 0.99; In 1.16 -2.80 -0.86; In 2.71 1.63 -0.66; In -1.92 -1.69 -2.00; In -0.14 0.12 3.27; In 0.90 0.13 -3.30; O -1.73 2.96 -0.19; In -0.02 3.26 1.08; In -2.35 -2.27 1.16; In -1.00 2.55 -2.16; O -0.62 -3.46 0.29; O 2.16 -2.69 1.01"}}}}, "charges_with_no_value": {"−1": "In r²SCAN an electron lies in the film, away from the guest, in most or all of the cells.", "0": "In r²SCAN an electron lies in the film, away from the guest, in most or all of the cells.", "+1": "In r²SCAN an electron lies in the film, away from the guest, in most or all of the cells.", "+2": "In r²SCAN an electron lies in the film, away from the guest, in most or all of the cells.", "+3": "In r²SCAN an electron lies in the film, away from the guest, in most or all of the cells."}, "doubts": ["Some of these results are doubtful; see the notes after them."], "notes_on_the_results": {"doubts": ["At charge +4 in cell 1, the program questions the state or energy in PBEsol (changed_orbitals).", "At charge +4 in cell 2, the charge may only just stay at the guest, as it didn't in the search's first look, which can have been at another site."]}, "run_times": ["the guest's starting places, by geometry alone, 2 runs: 8 to 10 s each on 4 vCPUs (AMD EPYC).", "relaxations with a learned potential, and not DFT, 24 runs (106 atoms): 4 to 17 s each on one shared H100.", "relaxations at each charge, in r²SCAN at the searches' cutoff, in our DFT code, 2 runs (106 atoms): 2,213 to 4,223 s each on 16 vCPUs (AMD EPYC, Intel Xeon).", "single points in r²SCAN, then r²SCAN+rVV10, then PBEsol, with the search for lower states, in our DFT code, 8 runs (105 to 106 atoms): 98 to 1,425 s each on 8 vCPUs (AMD EPYC, Intel Xeon).", "single points in HSE06, then DD-PBE0, with the search for lower states, in our DFT code, 2 runs (105 atoms): 24 to 28 s each on one H200.", "relaxations of the film with the guest taken out, in r²SCAN at the searches' cutoff, in our DFT code, 2 runs (105 atoms): 259 to 291 s each on 4 vCPUs (AMD EPYC, AMD EPYC 9755).", "single points in r²SCAN, with the search for lower states, in our DFT code, 2 runs (105 atoms): 131 to 170 s each on 8 vCPUs (AMD EPYC 9755, Intel Xeon).", "single points in HSE06, then DD-PBE0, with the search for lower states, in our DFT code, 6 runs (106 atoms): 33 to 47 s each on one H100.", "relaxations at each charge, in r²SCAN at the searches' cutoff, in our DFT code (106 atoms): 1,698 s on 4 vCPUs (AMD EPYC 9755).", "the free atom in r²SCAN, in our DFT code (1 atoms): 29 s on 8 vCPUs (AMD EPYC).", "the free atom in r²SCAN+rVV10, in our DFT code (1 atoms): 34 s on 8 vCPUs (AMD EPYC).", "the free atom in PBEsol, in our DFT code (1 atoms): 9 s on 8 vCPUs (AMD EPYC).", "the free atom in HSE06, in our DFT code (1 atoms): 70 s on 8 vCPUs (AMD EPYC).", "the free atom in DD-PBE0, in our DFT code (1 atoms): 77 s on 8 vCPUs (AMD EPYC).", "the guest's own crystal, relaxed in r²SCAN, in our DFT code (2 atoms): 16 s on 8 vCPUs (AMD EPYC).", "the guest's own crystal, relaxed in r²SCAN+rVV10, in our DFT code (2 atoms): 17 s on 8 vCPUs (AMD EPYC).", "the guest's own crystal, relaxed in PBEsol, in our DFT code (2 atoms): 9 s on 8 vCPUs (AMD EPYC)."]}